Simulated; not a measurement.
{"formula": "RbPO3", "space_group": "P2_1/c", "property": "effective masses", "method": {"name": "r²SCAN without spin–orbit coupling or phonons, as the bare bands' conductivity masses, averaged over each edge's carriers at 300 K", "program": "The DFT code and BoltzTraP2 26.3.1", "known_error": "We have no test on bands as narrow as its holes', whose masses depend strongly on the functional, and whose real carriers often hop as small polarons, while in our tests the electrons' masses of 12 semiconductors were 8% off HSE06's."}, "notes": ["A carrier's mass is the harmonic mean over directions.", "The distance to the next band is the least at one k-point, among the states within 0.1 eV of the edge.", "A density-of-states mass gives the effective density of states at 300 K, and can lie under the conductivity mass where a band isn't parabolic.", "Values are capped at 50 mₑ. A heavier mass is only rough, and the interpolation's noise can make it far too light.", "Coordinates of k are in the reciprocal axes of the conventional cell.", "The remaining notes are on the crystal's structure and ground state.", "The gap in r²SCAN is typically 20 to 30% too narrow, by our tests."], "structure": {"cell": {"a": 11.875, "b": 4.617, "c": 14.586, "beta": 116.24}, "sites": [["Rb", "4e", 0.0677, 0.2112, 0.3657], ["Rb", "4e", 0.3986, 0.7417, 0.0714], ["P", "4e", 0.2175, 0.1904, 0.1688], ["P", "4e", 0.3075, 0.6884, 0.309], ["O", "4e", 0.0897, 0.214, 0.1629], ["O", "4e", 0.2022, 0.7079, 0.3379], ["O", "4e", 0.2403, 0.2429, 0.5787], ["O", "4e", 0.274, 0.6315, 0.7047], ["O", "4e", 0.317, 0.1308, 0.7675], ["O", "4e", 0.437, 0.7416, 0.8865]], "relaxed_in": "r²SCAN", "starting_structure": "a calculated one from the Materials Project"}, "values": {"electron_mass_mₑ": 0.53, "electron_masses_by_direction_mₑ": {"at 2° from a": 0.55, "across that direction": 0.52}, "electron_density_of_states_mass_mₑ": 0.53, "effective_density_of_conduction_states_at_300_K_per_cm3": 9.6e+18, "conduction_bottom_at": "Γ", "distance_to_the_next_conduction_band_eV": 0.81, "hole_mass_mₑ": 18, "hole_masses_by_direction_mₑ": {"along b": 13, "at 8° from the normal to the bc plane": 14, "at 8° from c": "over 50"}, "hole_density_of_states_mass_mₑ": 11, "effective_density_of_valence_states_at_300_K_per_cm3": 9.1e+20, "valence_top_at": "zone-boundary point k = (0.5, 0, 0)", "distance_to_the_next_valence_band_eV": 0.0}, "ground_state": {"method": "r²SCAN", "program": "dft", "energy_above_hull_meV_per_atom": 0, "magnetic_order": "none"}, "notes_on_the_results": {"notes": ["Holes, whose edge lies at the zone-boundary point k = (0.5, 0, 0): 13.2 mₑ along b, 14.2 at 8° from the normal to the bc plane and 51 at 8° from c, with a harmonic mean of 18.1. Their density-of-states mass, with all bands and valleys, is 10.9 mₑ. At the edge's own wavevector, the next band lies 0.03 eV lower. Among the states within 0.1 eV of the edge, that vertical distance falls to zero."]}, "run_times": {"this_property": ["r²SCAN single point with band energies, 7 runs (40 atoms, 16 k-points): from 9 s (bands at 1 k-point) to 90 s (bands at 320 k-points) on 16 vCPUs (AMD EPYC), summing to 4.7 min.", "BoltzTraP2, band interpolation and Boltzmann transport (40 atoms, 13 bands, 340 irreducible k-points): 9 s on 4 vCPUs (Intel Xeon).", "Together these used 76 vCPU-minutes."]}}